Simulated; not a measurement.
{"formula": "Tl2Rh2SnS6", "space_group": "P-31m", "property": "relaxed structure and formation energy", "method": {"name": "r²SCAN", "program": "our DFT code", "known_error": "On compounds other than oxides and halides in our tests, it missed measured formation enthalpies by 0.06 eV per atom and volumes by 1.6% on average. Its competing phases and elements may have used any of our builds. Put on one zero, their energies agreed within 0.13 meV per atom in nine of ten, but about one magnetic run in fifty ended in another state."}, "notes": ["A learned potential took the relaxation's first steps, and DFT finished it. No distortion of lower symmetry was looked for, except any that an order of spins or orbitals brings, so the crystal may be unstable against one.", "The values with spin–orbit coupling rest on a further run, with no atom moved. All the others leave it out. In our tests on six compounds, our DFT code and VASP differed by 0.01 eV per atom on average in the coupling's effect on the formation energy.", "The hull is built from a list of measured and predicted phases of these elements, in the same method. Most of those were relaxed by a learned potential and then loosely by DFT, which in a few left the potential's cell as it was.", "In our tests the cohesive energies of 22 transition metals missed by 0.4 eV per atom on average, and a compound carries its elements' errors in proportion.", "Without spin–orbit coupling, which lowers free atoms of Tl, Pb, Bi and Po, the cohesive energy is too high.", "The formation energy is relative to hcp Tl, fcc Rh, grey Sn and orthorhombic S₈.", "Our list of phases has no other structure of this formula, so none was compared."], "caution": "Some of these results are doubtful; see the notes after them.", "values": {"formation_energy_eV_per_atom": -0.599, "energy_above_hull_meV_per_atom": 0, "cohesive_energy_eV_per_atom": 3.87, "band_gap_eV": 0.73, "gap_is_direct": false, "least_direct_gap_eV": 0.84, "density_g_per_cm3": 5.97, "volume_Å3_per_atom": 23.41, "magnetic_order": "none", "formation_energy_with_spin_orbit_eV_per_atom": -0.57, "band_gap_with_spin_orbit_eV": 0.65, "least_direct_gap_with_spin_orbit_eV": 0.78, "dimensions_of_bonding": 3, "is_polar": false, "nearest_neighbours_Å": {"Rh–S": 2.4, "Sn–S": 2.56, "Tl–S": 3.21}, "neighbours": {"Tl": "6 S at 3.21 Å and 3 Tl at 3.64 Å", "Rh": "6 S at 2.40 Å [RhS₆ octahedron, angles 82 to 95°]", "Sn": "6 S at 2.56 Å [SnS₆ octahedron, angles 82 to 98°]", "S": "2 Rh at 2.40 Å, 1 Sn at 2.56 Å and 2 Tl at 3.21 Å"}, "shortest_distances_of_other_pairs_Å": {"Rh–Rh": 3.64, "Rh–Sn": 3.64, "Tl–Rh": 3.75}, "lowest_mixture_of_other_formulas": [{"formula": "Rh2S3", "space_group": "Pbcn", "share_of_atoms": 0.39, "formation_energy_eV_per_atom": -0.626, "structure_is_from": "the Materials Project"}, {"formula": "Tl4SnS4", "space_group": "P2_1/c", "share_of_atoms": 0.351, "formation_energy_eV_per_atom": -0.509, "structure_is_from": "the Materials Project"}, {"formula": "TlRhSn2S6", "space_group": "Cmcm", "share_of_atoms": 0.26, "formation_energy_eV_per_atom": -0.603, "structure_is_from": "our own calculations"}], "energy_above_that_mixture_meV_per_atom": -20}, "structure": {"cell": {"a": 6.298, "c": 7.497}, "sites": [["Tl", "2c", "1/3", "2/3", 0], ["Rh", "2d", "1/3", "2/3", 0.5], ["Sn", "1b", 0, 0, 0.5], ["S", "6k", 0.3536, 0, 0.3308]], "relaxed_in": "r²SCAN", "before_relaxation": {"source": "a calculated one from the Open Quantum Materials Database", "space_group": "P-31m", "cell": {"a": 6.367, "c": 7.463}, "sites": [["Tl", "2c", "1/3", "2/3", 0], ["Rh", "2d", "1/3", "2/3", 0.5], ["Sn", "1b", 0, 0, 0.5], ["S", "6k", 0.3552, 0, 0.3311]]}}, "notes_on_the_results": {"notes": ["Through its 6 S, Tl shares faces with 2 Rh, edges with 3 Tl, and corners with 6 Rh and 6 Sn. Through its 6 S, Rh shares faces with 2 Tl, edges with 3 Rh and 3 Sn, and corners with 6 Tl. Through its 6 S, Sn shares edges with 6 Rh, and corners with 12 Tl.", "The relaxed crystal is itself among the listed phases, one from OQMD.", "No moments survive from a start with parallel spins.", "The band gap is indirect, from A to a point near k = (0.33, 0.33, 0.38). The least direct gap lies at a point near k = (0.34, 0.3, 0.32). Here k is in the reciprocal axes of the conventional cell.", "Without spin–orbit coupling, a narrow gap in r²SCAN of a compound of Sb, Te, Hg or Tl can be too wide as well as too narrow."]}, "run_times": {"relaxation_and_ground_state": ["The learned potential PET-MAD, first guess at the structure, which DFT may not use (11 atoms): 14 s on 4 vCPUs (AMD EPYC).", "Our DFT code, r²SCAN single point, 2 runs (11 atoms): 7 s (48 k-points, spin-polarised) and 8 s (4×4×4 k-mesh) on 4 vCPUs (AMD EPYC).", "Our DFT code, r²SCAN relaxation (11 atoms, 48 k-points, 6 steps): 10 s on 4 vCPUs (AMD EPYC).", "Our DFT code, r²SCAN relaxation (11 atoms, 180 k-points, 2 steps): 9 s on 16 vCPUs (Intel Xeon).", "Our DFT code, r²SCAN single point with band energies (11 atoms, 5×5×5 k-mesh, bands at 89 k-points): 5 s on 16 vCPUs (AMD EPYC).", "Our DFT code, r²SCAN single point with band energies, 2 runs (11 atoms, 5×5×5 k-mesh): 12 s (bands at 42 k-points) and 14 s (bands at 54 k-points) on 4 vCPUs (AMD EPYC).", "Our DFT code, r²SCAN+SOC single point with band energies (11 atoms, 4×4×4 k-mesh, bands at 12 k-points): 10 s on 16 vCPUs (Intel Xeon).", "Together these used 11 vCPU-minutes."]}}